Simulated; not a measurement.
{"property": "how strain changes a point defect's energies", "host": "fcc Au", "formula": "Au", "defect": "W on a site of Au", "symbol": "W_Au", "method": "Plane-wave PAW DFT, in a supercell of 108 sites with 6×6×6 k-points, Methfessel–Paxton smearing of 0.2 eV and the defect's own symmetry, at 0 K and without vibrations, dispersion or spin–orbit coupling. It started on that site and was rattled and relaxed, and no other site was searched. PBEsol relaxed the atoms to 0.005 eV/Å without strain, and to 0.01 at each strain of the series. r²SCAN and RPBE each moved the atoms again, without strain. Each method has its own lattice and elastic constants, and its cutoff's middle is 390 eV in PBEsol, 450 eV in r²SCAN and 390 eV in RPBE. Each relaxed cell was searched for lower electronic states of that symmetry. A strained one starts from the unstrained structure and magnetic order, so another form may come lower under strain. Dipoles come from the stress less the perfect supercell's, averaged over the defect's own symmetry.", "known_error": "On about 4×4×4 k-points the main method (PBEsol, or RPBE in Fe, Co and Ni) missed 63 measured volumes of solutes and vacancies in elemental metals by just over 25% of their mean size on average, with every clear sign right, which narrowly fails a mark that was set beforehand. It was worst in iron and for both vacancies that were checked, whose contractions came out about twice the measured ones. No compound was checked. The series' departures from straight lines depend on the k-mesh, and are unsure.", "definitions": "Strain and stress are positive in tension. The conventional cell's a lies along x and its b in the plane of x and y, and tensors are listed as xx, yy, zz, yz, xz and xy. The elastic dipole is minus the formation energy's slope in the strain, with the atoms' chemical potentials fixed. The relaxation volume is that energy's slope in the pressure, where 1 Å³ is 6.24 meV/GPa. It's the crystal's change of volume at a fixed number of sites. An atom's listed neighbours are only its nearest, and may leave out bonds that are over about a tenth longer. Under biaxial strain the crystal is a film on the named plane with a free face, and under uniaxial stress a bar along the named direction with free sides, both by linear elasticity.", "notes": [], "host_crystal": {"space_group": "Fm-3m", "a_b_c_Å": {"PBEsol": [4.083, 4.083, 4.083], "r²SCAN": [4.124, 4.124, 4.124], "RPBE": [4.198, 4.198, 4.198]}, "volume_per_atom_Å3": {"PBEsol": 17.01, "r²SCAN": 17.54, "RPBE": 18.5}, "bulk_modulus_GPa": {"PBEsol": 175, "r²SCAN": 154, "RPBE": 121}, "elastic_constants_in_PBEsol_GPa": {"C11": 193, "C12": 166, "C44": 34}}, "structure_in_PBEsol": {"point_group_within_0.04_Å": "m-3m", "in_words": "One W has 12 Au at 2.84 Å, and lies on a site of Au, which in the perfect crystal has 12 neighbours at a mean 2.89 Å.", "nearest_atoms_Å": ["W 0.00 0.00 0.00", "Au 2.01 2.01 0.00", "Au 2.01 0.00 2.01", "Au 2.01 0.00 -2.01", "Au -2.01 2.01 0.00", "Au -2.01 -2.01 0.00", "Au 0.00 -2.01 -2.01", "Au -2.01 0.00 2.01", "Au 0.00 2.01 2.01", "Au 0.00 -2.01 2.01", "Au 2.01 -2.01 0.00", "Au -2.01 0.00 -2.01", "Au 0.00 2.01 -2.01"]}, "change_in_the_cell's_moment_μB": {"PBEsol": 0.0, "r²SCAN": 2.6, "RPBE": 2.1}, "guest's_moment_μB": {"PBEsol": 0.0, "r²SCAN": 1.7, "RPBE": 1.3}, "Bader_charges_and_volumes_in_PBEsol": "W +1.14 e and 14.4 Å³", "elastic_dipole_eV": {"PBEsol": [-1.2, -1.2, -1.2, 0.0, 0.0, 0.0], "r²SCAN": [-0.7, -0.7, -0.7, 0.0, 0.0, 0.0], "RPBE": [-1.4, -1.4, -1.4, 0.0, 0.0, 0.0]}, "relaxation_volume_Å3": {"PBEsol": -1.1, "r²SCAN": -0.7, "RPBE": -1.8}, "slopes_of_the_formation_energy": {"meV_per_%_of_biaxial_strain": {"(1 1 1)": {"PBEsol": 7, "r²SCAN": 4, "RPBE": 8}}, "meV_per_%_of_strain_under_uniaxial_stress": {"[1 0 0]": {"PBEsol": 1, "r²SCAN": 0, "RPBE": 1}}}, "agreement_of_the_methods": "Each of the defect's volumes and slopes has 3 methods. Of the 1 that aren't close to zero, they agree on every sign, and their range is a median 59% of the largest size.", "series_in_PBEsol": {"hydrostatic_pressure": {"volume_change_%": [-1.5, 0.0, 1.5], "pressure_GPa": [2.75, 0.0, -2.5], "defect": {"change_in_formation_energy_meV": [-18, 0, 18], "mean_distance_from_W_to_its_12_nearest_Au_Å": [2.827, 2.839, 2.85]}}, "biaxial_strain_on_(1 1 1)": {"strain_%": [-2.0, -1.0, 0.0, 1.0, 2.0], "stress_GPa": [-4.1, -1.83, 0.0, 1.45, 2.59], "volume_change_per_unit_strain": 0.62, "defect": {"change_in_formation_energy_meV": [-84, -33, 0, -14, -38], "mean_distance_from_W_to_its_12_nearest_Au_Å": [2.83, 2.834, 2.839, 2.843, 2.847]}}, "uniaxial_stress_along_[1 0 0]": {"strain_%": [-1.0, 0.0, 1.0], "stress_GPa": [-0.35, 0.0, 0.42], "volume_change_per_unit_strain": 0.07, "defect": {"change_in_formation_energy_meV": [-5, 0, -5], "mean_distance_from_W_to_its_12_nearest_Au_Å": [2.839, 2.839, 2.84]}}}, "run_times": ["PBEsol relaxation, in the DFT code (108 atoms): 51 s on 32 vCPUs (AMD EPYC).", "PBEsol relaxation and search for lower states of the perfect supercell, in the DFT code (108 atoms): 96 s on 32 vCPUs (Intel Xeon).", "PBEsol relaxation and search for lower states, in the DFT code (108 atoms): 636 s on 32 vCPUs (AMD EPYC).", "PBEsol relaxations and searches for lower states under strain of the perfect supercell, in the DFT code, 3 runs (108 atoms): 174 to 736 s each on 32 vCPUs (AMD EPYC).", "PBEsol relaxations and searches for lower states under strain, in the DFT code, 3 runs (108 atoms): 700 to 1,639 s each on 32 vCPUs (AMD EPYC, Intel Xeon).", "r²SCAN relaxation and search for lower states of the perfect supercell, in the DFT code (108 atoms): 199 s on 32 vCPUs (AMD EPYC).", "r²SCAN relaxation and search for lower states, in the DFT code (108 atoms): 596 s on 32 vCPUs (AMD EPYC).", "RPBE relaxation and search for lower states of the perfect supercell, in the DFT code (108 atoms): 80 s on 32 vCPUs (AMD EPYC).", "RPBE relaxation and search for lower states, in the DFT code (108 atoms): 508 s on 32 vCPUs (Intel Xeon)."]}